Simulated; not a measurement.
{"series": "A free film of Hf0.5Zr0.5O2 with faces that come from the fluorite cube's {100}, 8 layers of cations thick, at its crystal's own lattice, with 2 × (H2O taken up) on each face of the cell", "what_changes": "the phase and its face", "about": "These values are gathered from the members' own records, and the series may have further members that aren't given here. A pair of members is compared in the methods that have both. The methods disagree on it if two put it in opposite orders, each by more than any stated margin, and it's otherwise too close to tell if one is within that margin. Signs are counted likewise. A percentage is null where the mean size is within the margin. Agreement between methods doesn't show that they're right.", "quantities": [{"quantity": "the mean surface energy of its two faces, against free H2O at 0 K, in J/m²", "methods_and_checks": ["Single points, in VASP unless another code is named, on r²SCAN+rVV10 structures that the learned potential PET-MAD searched, at 0 K with static nuclei. One-shot HSE06 is HSE06's energy and levels on r²SCAN+rVV10's orbitals, without self-consistency. r²SCAN+rVV10's adsorption energies of water, with no vibrations, against 10 heats measured on oxides' powders: 39% off on average (our mark is 25%), and 10 are too large in size; the changes between them are 59% off (mark 50%), and 26 of 33 go the right way. This missed our marks. r²SCAN+rVV10's adsorption energies of water and ammonia, with no vibrations, against 6 from thermal desorption off single faces of TiO2 and MgO: 24% off on average (our mark is 25%), and 5 are too large in size; the changes between them are 40% off (mark 50%), and 6 of 6 go the right way. This met our marks. r²SCAN+rVV10's surface energies with water, against 7 measured on powders: 62% off on average (our mark is 25%), and 0 are too large in size; the changes between them are 92% off (mark 50%), and 13 of 17 go the right way. This missed our marks. A search with twice the effort, from another seed, found a lower form, by over 0.02 J/m², in 3 of 34 films with an ending or moved ions that keep their phase. The largest gain was 0.09 J/m², or 8% of their mean surface energy. The records give the forms so found, but a film with no such start may have missed as much."], "members": [{"member": "monoclinic (P2₁/c), (001)", "r²SCAN+rVV10": -0.046, "r²SCAN": -0.091, "PBEsol": -0.141, "LDA": -0.399, "one-shot HSE06": 0.029, "HSE06": 0.023}, {"member": "polar orthorhombic (Pca2₁), (001)", "note": "It has left its phase, as it was cut, and its middle fits the monoclinic (P2₁/c) crystal."}, {"member": "polar orthorhombic (Pca2₁), (010)", "note": "The bare film that its change counts from is only metastable, 0.12 J/m² over one that has left the phase, in r²SCAN+rVV10.", "r²SCAN+rVV10": -0.133, "r²SCAN": -0.174, "PBEsol": -0.187, "LDA": -0.476, "one-shot HSE06": -0.06, "HSE06": -0.065}, {"member": "polar orthorhombic (Pca2₁), (100)", "r²SCAN+rVV10": -0.068, "r²SCAN": -0.116, "PBEsol": -0.183, "LDA": -0.478, "one-shot HSE06": 0.008, "HSE06": 0.003}, {"member": "tetragonal (P4₂/nmc), (001)", "note": "A film that we count as having left this phase is 0.39 J/m² lower in r²SCAN+rVV10. Any faces with which it leaves its phase are passed over, so its faces needn't be those that it has at other thicknesses. The lowest form with which it passes our marks differs from those of the like films of HfO2 and ZrO2.", "r²SCAN+rVV10": 0.002, "r²SCAN": -0.02, "PBEsol": -0.119, "LDA": -0.5, "one-shot HSE06": 0.122, "HSE06": 0.115}, {"member": "tetragonal (P4₂/nmc), (110)", "note": "A film that we count as having left this phase is 0.08 J/m² lower in r²SCAN+rVV10. The bare film that its change counts from is only metastable, 0.56 J/m² over one that has left the phase, in r²SCAN+rVV10.", "r²SCAN+rVV10": -0.24, "r²SCAN": -0.274, "PBEsol": -0.313, "LDA": -0.654, "one-shot HSE06": -0.126, "HSE06": -0.131}], "agreement": {"margin": 0.02, "all methods": {"on_each_member's_sign": {"agree": 2, "disagree": 2, "too_close_to_tell": 1}, "on_each_pair's_order": {"agree": 5, "disagree": 3, "too_close_to_tell": 2}}, "r²SCAN against r²SCAN+rVV10": {"on_each_member's_sign": {"agree": 4, "disagree": 0, "too_close_to_tell": 1}, "on_each_pair's_order": {"agree": 10, "disagree": 0}, "mean_difference": -0.038, "mean_absolute_difference_as_percent_of_the_mean_size": 38.9, "mean_absolute_difference_in_changes_between_members_as_percent_of_their_mean_size": 11.0}, "PBEsol against r²SCAN+rVV10": {"on_each_member's_sign": {"agree": 4, "disagree": 0, "too_close_to_tell": 1}, "on_each_pair's_order": {"agree": 9, "disagree": 0, "too_close_to_tell": 1}, "mean_difference": -0.0916, "mean_absolute_difference_as_percent_of_the_mean_size": 93.7, "mean_absolute_difference_in_changes_between_members_as_percent_of_their_mean_size": 30.8}, "LDA against r²SCAN+rVV10": {"on_each_member's_sign": {"agree": 4, "disagree": 0, "too_close_to_tell": 1}, "on_each_pair's_order": {"agree": 6, "disagree": 3, "too_close_to_tell": 1}, "mean_difference": -0.404, "mean_absolute_difference_as_percent_of_the_mean_size": 413.5, "mean_absolute_difference_in_changes_between_members_as_percent_of_their_mean_size": 66.4}, "one-shot HSE06 against r²SCAN+rVV10": {"on_each_member's_sign": {"agree": 2, "disagree": 1, "too_close_to_tell": 2}, "on_each_pair's_order": {"agree": 10, "disagree": 0}, "mean_difference": 0.0916, "mean_absolute_difference_as_percent_of_the_mean_size": 93.7, "mean_absolute_difference_in_changes_between_members_as_percent_of_their_mean_size": 23.3}, "HSE06 against r²SCAN+rVV10": {"on_each_member's_sign": {"agree": 2, "disagree": 1, "too_close_to_tell": 2}, "on_each_pair's_order": {"agree": 9, "disagree": 0, "too_close_to_tell": 1}, "mean_difference": 0.086, "mean_absolute_difference_as_percent_of_the_mean_size": 87.9, "mean_absolute_difference_in_changes_between_members_as_percent_of_their_mean_size": 22.8}}}, {"quantity": "the film's energy over the compound's usual crystal, against free H2O at 0 K, in meV per cation", "methods_and_checks": ["Single points, in VASP unless another code is named, on r²SCAN+rVV10 structures that the learned potential PET-MAD searched, at 0 K with static nuclei. One-shot HSE06 is HSE06's energy and levels on r²SCAN+rVV10's orbitals, without self-consistency. r²SCAN+rVV10's adsorption energies of water, with no vibrations, against 10 heats measured on oxides' powders: 39% off on average (our mark is 25%), and 10 are too large in size; the changes between them are 59% off (mark 50%), and 26 of 33 go the right way. This missed our marks. r²SCAN+rVV10's adsorption energies of water and ammonia, with no vibrations, against 6 from thermal desorption off single faces of TiO2 and MgO: 24% off on average (our mark is 25%), and 5 are too large in size; the changes between them are 40% off (mark 50%), and 6 of 6 go the right way. This met our marks. r²SCAN+rVV10's surface energies with water, against 7 measured on powders: 62% off on average (our mark is 25%), and 0 are too large in size; the changes between them are 92% off (mark 50%), and 13 of 17 go the right way. This missed our marks. A search with twice the effort, from another seed, found a lower form, by over 0.02 J/m², in 3 of 34 films with an ending or moved ions that keep their phase. The largest gain was 0.09 J/m², or 8% of their mean surface energy. The records give the forms so found, but a film with no such start may have missed as much."], "members": [{"member": "monoclinic (P2₁/c), (001)", "r²SCAN+rVV10": -9.0, "r²SCAN": -18.5, "PBEsol": -29.1, "LDA": -82.6, "one-shot HSE06": 6.1, "HSE06": 5.0}, {"member": "polar orthorhombic (Pca2₁), (001)", "note": "It has left its phase, as it was cut, and its middle fits the monoclinic (P2₁/c) crystal.", "r²SCAN+rVV10": 15.5, "r²SCAN": 12.6, "PBEsol": 1.8, "LDA": -85.8, "one-shot HSE06": 27.6, "HSE06": 26.3}, {"member": "polar orthorhombic (Pca2₁), (010)", "note": "The bare film that its change counts from is only metastable, 0.12 J/m² over one that has left the phase, in r²SCAN+rVV10.", "r²SCAN+rVV10": 11.2, "r²SCAN": 18.5, "PBEsol": 16.4, "LDA": -55.2, "one-shot HSE06": 53.6, "HSE06": 53.1}, {"member": "polar orthorhombic (Pca2₁), (100)", "r²SCAN+rVV10": 25.1, "r²SCAN": 31.6, "PBEsol": 18.8, "LDA": -51.7, "one-shot HSE06": 67.7, "HSE06": 67.1}, {"member": "tetragonal (P4₂/nmc), (001)", "note": "A film that we count as having left this phase is 0.39 J/m² lower in r²SCAN+rVV10. Any faces with which it leaves its phase are passed over, so its faces needn't be those that it has at other thicknesses. The lowest form with which it passes our marks differs from those of the like films of HfO2 and ZrO2.", "r²SCAN+rVV10": 94.9, "r²SCAN": 109.6, "PBEsol": 82.9, "LDA": -15.5, "one-shot HSE06": 150.0, "HSE06": 147.3}, {"member": "tetragonal (P4₂/nmc), (110)", "note": "A film that we count as having left this phase is 0.08 J/m² lower in r²SCAN+rVV10. The bare film that its change counts from is only metastable, 0.56 J/m² over one that has left the phase, in r²SCAN+rVV10.", "r²SCAN+rVV10": 45.8, "r²SCAN": 58.0, "PBEsol": 42.6, "LDA": -49.2, "one-shot HSE06": 100.0, "HSE06": 98.0}], "agreement": {"margin": 3.0, "all methods": {"on_each_member's_sign": {"agree": 0, "disagree": 6}, "on_each_pair's_order": {"agree": 11, "disagree": 2, "too_close_to_tell": 2}}, "r²SCAN against r²SCAN+rVV10": {"on_each_member's_sign": {"agree": 6, "disagree": 0}, "on_each_pair's_order": {"agree": 14, "disagree": 1}, "mean_difference": 4.72, "mean_absolute_difference_as_percent_of_the_mean_size": 26.4, "mean_absolute_difference_in_changes_between_members_as_percent_of_their_mean_size": 26.4}, "PBEsol against r²SCAN+rVV10": {"on_each_member's_sign": {"agree": 5, "disagree": 0, "too_close_to_tell": 1}, "on_each_pair's_order": {"agree": 13, "disagree": 1, "too_close_to_tell": 1}, "mean_difference": -8.35, "mean_absolute_difference_as_percent_of_the_mean_size": 30.0, "mean_absolute_difference_in_changes_between_members_as_percent_of_their_mean_size": 25.9}, "LDA against r²SCAN+rVV10": {"on_each_member's_sign": {"agree": 1, "disagree": 5}, "on_each_pair's_order": {"agree": 12, "disagree": 2, "too_close_to_tell": 1}, "mean_difference": -87.2, "mean_absolute_difference_as_percent_of_the_mean_size": 259.8, "mean_absolute_difference_in_changes_between_members_as_percent_of_their_mean_size": 50.8}, "one-shot HSE06 against r²SCAN+rVV10": {"on_each_member's_sign": {"agree": 5, "disagree": 1}, "on_each_pair's_order": {"agree": 14, "disagree": 1}, "mean_difference": 36.9, "mean_absolute_difference_as_percent_of_the_mean_size": 109.9, "mean_absolute_difference_in_changes_between_members_as_percent_of_their_mean_size": 52.5}, "HSE06 against r²SCAN+rVV10": {"on_each_member's_sign": {"agree": 5, "disagree": 1}, "on_each_pair's_order": {"agree": 14, "disagree": 1}, "mean_difference": 35.6, "mean_absolute_difference_as_percent_of_the_mean_size": 105.9, "mean_absolute_difference_in_changes_between_members_as_percent_of_their_mean_size": 51.0}}}, {"quantity": "the film's gap, in eV", "methods_and_checks": ["Single points, in VASP unless another code is named, on r²SCAN+rVV10 structures that the learned potential PET-MAD searched, at 0 K with static nuclei. One-shot HSE06 is HSE06's energy and levels on r²SCAN+rVV10's orbitals, without self-consistency. The crystals' ionisation energies in HSE06, one-shot or self-consistent, against 9 from photoemission on oxides and GaN: 7% off on average (our mark is 10%), and 3 are too large in size; the changes between them are 71% off (mark 50%), and 24 of 27 go the right way. This missed our marks. A search with twice the effort, from another seed, found a lower form, by over 0.02 J/m², in 3 of 34 films with an ending or moved ions that keep their phase. The largest gain was 0.09 J/m², or 8% of their mean surface energy. The records give the forms so found, but a film with no such start may have missed as much. With hydrogen on the faces, the levels depend on which of several nearly tied arrangements is lowest. In 33 of our first 94 watered films with several forms, those within 0.1 eV of each other differed by over 0.5 eV in the vacuum's step, and by up to 1.9 eV, or 30% of an ionisation energy. One-shot gaps are wider than self-consistent ones by 10% in TiO2, 32% in CeO2, and within 5% of them in our other compounds that had both."], "members": [{"member": "monoclinic (P2₁/c), (001)", "r²SCAN+rVV10": 4.29, "one-shot HSE06": 5.49, "HSE06": 5.4}, {"member": "polar orthorhombic (Pca2₁), (001)", "note": "It has left its phase, as it was cut, and its middle fits the monoclinic (P2₁/c) crystal.", "r²SCAN+rVV10": 4.4, "one-shot HSE06": 5.15, "HSE06": 5.05}, {"member": "polar orthorhombic (Pca2₁), (010)", "note": "The bare film that its change counts from is only metastable, 0.12 J/m² over one that has left the phase, in r²SCAN+rVV10.", "r²SCAN+rVV10": 4.59, "one-shot HSE06": 5.82, "HSE06": 5.73}, {"member": "polar orthorhombic (Pca2₁), (100)", "r²SCAN+rVV10": 4.44, "one-shot HSE06": 5.68, "HSE06": 5.57}, {"member": "tetragonal (P4₂/nmc), (001)", "note": "A film that we count as having left this phase is 0.39 J/m² lower in r²SCAN+rVV10. Any faces with which it leaves its phase are passed over, so its faces needn't be those that it has at other thicknesses. The lowest form with which it passes our marks differs from those of the like films of HfO2 and ZrO2.", "r²SCAN+rVV10": 4.52, "one-shot HSE06": 5.42, "HSE06": 5.23}, {"member": "tetragonal (P4₂/nmc), (110)", "note": "A film that we count as having left this phase is 0.08 J/m² lower in r²SCAN+rVV10. The bare film that its change counts from is only metastable, 0.56 J/m² over one that has left the phase, in r²SCAN+rVV10.", "r²SCAN+rVV10": 4.82, "one-shot HSE06": 6.09, "HSE06": 5.93}], "agreement": {"margin": 0.05, "all methods": {"on_each_member's_sign": {"agree": 6, "disagree": 0}, "on_each_pair's_order": {"agree": 11, "disagree": 3, "too_close_to_tell": 1}}, "one-shot HSE06 against r²SCAN+rVV10": {"on_each_member's_sign": {"agree": 6, "disagree": 0}, "on_each_pair's_order": {"agree": 11, "disagree": 3, "too_close_to_tell": 1}, "mean_difference": 1.1, "mean_absolute_difference_as_percent_of_the_mean_size": 24.4, "mean_absolute_difference_in_changes_between_members_as_percent_of_their_mean_size": 110.6}, "HSE06 against r²SCAN+rVV10": {"on_each_member's_sign": {"agree": 6, "disagree": 0}, "on_each_pair's_order": {"agree": 11, "disagree": 3, "too_close_to_tell": 1}, "mean_difference": 0.975, "mean_absolute_difference_as_percent_of_the_mean_size": 21.6, "mean_absolute_difference_in_changes_between_members_as_percent_of_their_mean_size": 112.4}}}, {"quantity": "the crystal's ionisation energy through the film's faces, as their mean, in eV", "methods_and_checks": ["Single points, in VASP unless another code is named, on r²SCAN+rVV10 structures that the learned potential PET-MAD searched, at 0 K with static nuclei. One-shot HSE06 is HSE06's energy and levels on r²SCAN+rVV10's orbitals, without self-consistency. The crystals' ionisation energies in HSE06, one-shot or self-consistent, against 9 from photoemission on oxides and GaN: 7% off on average (our mark is 10%), and 3 are too large in size; the changes between them are 71% off (mark 50%), and 24 of 27 go the right way. This missed our marks. A search with twice the effort, from another seed, found a lower form, by over 0.02 J/m², in 3 of 34 films with an ending or moved ions that keep their phase. The largest gain was 0.09 J/m², or 8% of their mean surface energy. The records give the forms so found, but a film with no such start may have missed as much. With hydrogen on the faces, the levels depend on which of several nearly tied arrangements is lowest. In 33 of our first 94 watered films with several forms, those within 0.1 eV of each other differed by over 0.5 eV in the vacuum's step, and by up to 1.9 eV, or 30% of an ionisation energy. One-shot gaps are wider than self-consistent ones by 10% in TiO2, 32% in CeO2, and within 5% of them in our other compounds that had both."], "members": [{"member": "monoclinic (P2₁/c), (001)", "r²SCAN+rVV10": 6.33, "one-shot HSE06": 7.06, "HSE06": 7.03}, {"member": "polar orthorhombic (Pca2₁), (001)", "note": "It has left its phase, as it was cut, and its middle fits the monoclinic (P2₁/c) crystal."}, {"member": "polar orthorhombic (Pca2₁), (010)", "note": "The bare film that its change counts from is only metastable, 0.12 J/m² over one that has left the phase, in r²SCAN+rVV10.", "r²SCAN+rVV10": 7.2, "one-shot HSE06": 7.95, "HSE06": 7.99}, {"member": "polar orthorhombic (Pca2₁), (100)", "r²SCAN+rVV10": 6.25, "one-shot HSE06": 7.0, "HSE06": 6.98}, {"member": "tetragonal (P4₂/nmc), (001)", "note": "A film that we count as having left this phase is 0.39 J/m² lower in r²SCAN+rVV10. Any faces with which it leaves its phase are passed over, so its faces needn't be those that it has at other thicknesses. The lowest form with which it passes our marks differs from those of the like films of HfO2 and ZrO2.", "r²SCAN+rVV10": 5.82, "one-shot HSE06": 6.53, "HSE06": 6.5}, {"member": "tetragonal (P4₂/nmc), (110)", "note": "A film that we count as having left this phase is 0.08 J/m² lower in r²SCAN+rVV10. The bare film that its change counts from is only metastable, 0.56 J/m² over one that has left the phase, in r²SCAN+rVV10.", "r²SCAN+rVV10": 6.03, "one-shot HSE06": 6.74, "HSE06": 6.72}], "agreement": {"margin": 0.05, "all methods": {"on_each_member's_sign": {"agree": 5, "disagree": 0}, "on_each_pair's_order": {"agree": 9, "disagree": 0, "too_close_to_tell": 1}}, "one-shot HSE06 against r²SCAN+rVV10": {"on_each_member's_sign": {"agree": 5, "disagree": 0}, "on_each_pair's_order": {"agree": 10, "disagree": 0}, "mean_difference": 0.73, "mean_absolute_difference_as_percent_of_the_mean_size": 11.5, "mean_absolute_difference_in_changes_between_members_as_percent_of_their_mean_size": 3.9}, "HSE06 against r²SCAN+rVV10": {"on_each_member's_sign": {"agree": 5, "disagree": 0}, "on_each_pair's_order": {"agree": 9, "disagree": 0, "too_close_to_tell": 1}, "mean_difference": 0.718, "mean_absolute_difference_as_percent_of_the_mean_size": 11.3, "mean_absolute_difference_in_changes_between_members_as_percent_of_their_mean_size": 8.5}}}, {"quantity": "the energy of the change from the bare film, against free H2O at 0 K, in eV for each (H2O taken up)", "methods_and_checks": ["Single points, in VASP unless another code is named, on r²SCAN+rVV10 structures that the learned potential PET-MAD searched, at 0 K with static nuclei. One-shot HSE06 is HSE06's energy and levels on r²SCAN+rVV10's orbitals, without self-consistency. r²SCAN+rVV10's adsorption energies of water, with no vibrations, against 10 heats measured on oxides' powders: 39% off on average (our mark is 25%), and 10 are too large in size; the changes between them are 59% off (mark 50%), and 26 of 33 go the right way. This missed our marks. r²SCAN+rVV10's adsorption energies of water and ammonia, with no vibrations, against 6 from thermal desorption off single faces of TiO2 and MgO: 24% off on average (our mark is 25%), and 5 are too large in size; the changes between them are 40% off (mark 50%), and 6 of 6 go the right way. This met our marks. r²SCAN+rVV10's surface energies with water, against 7 measured on powders: 62% off on average (our mark is 25%), and 0 are too large in size; the changes between them are 92% off (mark 50%), and 13 of 17 go the right way. This missed our marks. A search with twice the effort, from another seed, found a lower form, by over 0.02 J/m², in 3 of 34 films with an ending or moved ions that keep their phase. The largest gain was 0.09 J/m², or 8% of their mean surface energy. The records give the forms so found, but a film with no such start may have missed as much."], "members": [{"member": "monoclinic (P2₁/c), (001)", "r²SCAN+rVV10": -1.641, "r²SCAN": -1.466, "PBEsol": -1.464, "LDA": -1.916, "one-shot HSE06": -1.26, "HSE06": -1.262}, {"member": "polar orthorhombic (Pca2₁), (010)", "note": "The bare film that its change counts from is only metastable, 0.12 J/m² over one that has left the phase, in r²SCAN+rVV10.", "r²SCAN+rVV10": -1.935, "r²SCAN": -1.771, "PBEsol": -1.652, "LDA": -2.071, "one-shot HSE06": -1.569, "HSE06": -1.569}, {"member": "polar orthorhombic (Pca2₁), (100)", "r²SCAN+rVV10": -1.552, "r²SCAN": -1.373, "PBEsol": -1.379, "LDA": -1.835, "one-shot HSE06": -1.154, "HSE06": -1.156}, {"member": "tetragonal (P4₂/nmc), (001)", "note": "A film that we count as having left this phase is 0.39 J/m² lower in r²SCAN+rVV10. Any faces with which it leaves its phase are passed over, so its faces needn't be those that it has at other thicknesses. The lowest form with which it passes our marks differs from those of the like films of HfO2 and ZrO2.", "r²SCAN+rVV10": -1.362, "r²SCAN": -1.158, "PBEsol": -1.213, "LDA": -1.767, "one-shot HSE06": -0.941, "HSE06": -0.948}, {"member": "tetragonal (P4₂/nmc), (110)", "note": "A film that we count as having left this phase is 0.08 J/m² lower in r²SCAN+rVV10. The bare film that its change counts from is only metastable, 0.56 J/m² over one that has left the phase, in r²SCAN+rVV10.", "r²SCAN+rVV10": -1.883, "r²SCAN": -1.667, "PBEsol": -1.67, "LDA": -2.238, "one-shot HSE06": -1.434, "HSE06": -1.438}], "agreement": {"margin": 0.03, "all methods": {"on_each_member's_sign": {"agree": 5, "disagree": 0}, "on_each_pair's_order": {"agree": 9, "disagree": 1}}, "r²SCAN against r²SCAN+rVV10": {"on_each_member's_sign": {"agree": 5, "disagree": 0}, "on_each_pair's_order": {"agree": 10, "disagree": 0}, "mean_difference": 0.188, "mean_absolute_difference_as_percent_of_the_mean_size": 11.2, "mean_absolute_difference_in_changes_between_members_as_percent_of_their_mean_size": 9.0}, "PBEsol against r²SCAN+rVV10": {"on_each_member's_sign": {"agree": 5, "disagree": 0}, "on_each_pair's_order": {"agree": 9, "disagree": 0, "too_close_to_tell": 1}, "mean_difference": 0.199, "mean_absolute_difference_as_percent_of_the_mean_size": 11.9, "mean_absolute_difference_in_changes_between_members_as_percent_of_their_mean_size": 20.9}, "LDA against r²SCAN+rVV10": {"on_each_member's_sign": {"agree": 5, "disagree": 0}, "on_each_pair's_order": {"agree": 9, "disagree": 1}, "mean_difference": -0.291, "mean_absolute_difference_as_percent_of_the_mean_size": 17.4, "mean_absolute_difference_in_changes_between_members_as_percent_of_their_mean_size": 41.8}, "one-shot HSE06 against r²SCAN+rVV10": {"on_each_member's_sign": {"agree": 5, "disagree": 0}, "on_each_pair's_order": {"agree": 10, "disagree": 0}, "mean_difference": 0.403, "mean_absolute_difference_as_percent_of_the_mean_size": 24.1, "mean_absolute_difference_in_changes_between_members_as_percent_of_their_mean_size": 13.9}, "HSE06 against r²SCAN+rVV10": {"on_each_member's_sign": {"agree": 5, "disagree": 0}, "on_each_pair's_order": {"agree": 10, "disagree": 0}, "mean_difference": 0.4, "mean_absolute_difference_as_percent_of_the_mean_size": 23.9, "mean_absolute_difference_in_changes_between_members_as_percent_of_their_mean_size": 13.1}}}, {"quantity": "the mean surface stress, in N/m", "methods_and_checks": ["Single points, in VASP unless another code is named, on r²SCAN+rVV10 structures that the learned potential PET-MAD searched, at 0 K with static nuclei. One-shot HSE06 is HSE06's energy and levels on r²SCAN+rVV10's orbitals, without self-consistency. It hasn't been checked against measurements. A search with twice the effort, from another seed, found a lower form, by over 0.02 J/m², in 3 of 34 films with an ending or moved ions that keep their phase. The largest gain was 0.09 J/m², or 8% of their mean surface energy. The records give the forms so found, but a film with no such start may have missed as much."], "members": [{"member": "monoclinic (P2₁/c), (001)", "r²SCAN+rVV10": 0.67}, {"member": "polar orthorhombic (Pca2₁), (001)", "note": "It has left its phase, as it was cut, and its middle fits the monoclinic (P2₁/c) crystal."}, {"member": "polar orthorhombic (Pca2₁), (010)", "note": "The bare film that its change counts from is only metastable, 0.12 J/m² over one that has left the phase, in r²SCAN+rVV10.", "r²SCAN+rVV10": -1.35}, {"member": "polar orthorhombic (Pca2₁), (100)", "r²SCAN+rVV10": -0.37}, {"member": "tetragonal (P4₂/nmc), (001)", "note": "A film that we count as having left this phase is 0.39 J/m² lower in r²SCAN+rVV10. Any faces with which it leaves its phase are passed over, so its faces needn't be those that it has at other thicknesses. The lowest form with which it passes our marks differs from those of the like films of HfO2 and ZrO2.", "r²SCAN+rVV10": -1.57}, {"member": "tetragonal (P4₂/nmc), (110)", "note": "A film that we count as having left this phase is 0.08 J/m² lower in r²SCAN+rVV10. The bare film that its change counts from is only metastable, 0.56 J/m² over one that has left the phase, in r²SCAN+rVV10.", "r²SCAN+rVV10": -0.28}]}, {"quantity": "the vacuum's level beside the polarisation's negative face, over that beside its positive one, in eV", "methods_and_checks": ["Single points, in VASP unless another code is named, on r²SCAN+rVV10 structures that the learned potential PET-MAD searched, at 0 K with static nuclei. One-shot HSE06 is HSE06's energy and levels on r²SCAN+rVV10's orbitals, without self-consistency. It hasn't been checked against measurements. A search with twice the effort, from another seed, found a lower form, by over 0.02 J/m², in 3 of 34 films with an ending or moved ions that keep their phase. The largest gain was 0.09 J/m², or 8% of their mean surface energy. The records give the forms so found, but a film with no such start may have missed as much. With hydrogen on the faces, the levels depend on which of several nearly tied arrangements is lowest. In 33 of our first 94 watered films with several forms, those within 0.1 eV of each other differed by over 0.5 eV in the vacuum's step, and by up to 1.9 eV, or 30% of an ionisation energy."], "members": [{"member": "polar orthorhombic (Pca2₁), (001)", "note": "It has left its phase, as it was cut, and its middle fits the monoclinic (P2₁/c) crystal.", "r²SCAN+rVV10": 0.0, "r²SCAN": 0.0, "PBEsol": 0.0, "LDA": 0.0}, {"member": "polar orthorhombic (Pca2₁), (100)", "r²SCAN+rVV10": 0.43, "r²SCAN": 0.43, "PBEsol": 0.4, "LDA": 0.4}], "agreement": {"margin": 0.05, "all methods": {"on_each_member's_sign": {"agree": 1, "disagree": 0, "too_close_to_tell": 1}, "on_each_pair's_order": {"agree": 1, "disagree": 0}}, "r²SCAN against r²SCAN+rVV10": {"on_each_member's_sign": {"agree": 1, "disagree": 0, "too_close_to_tell": 1}, "on_each_pair's_order": {"agree": 1, "disagree": 0}, "mean_difference": 0.0, "mean_absolute_difference_as_percent_of_the_mean_size": 0.0, "mean_absolute_difference_in_changes_between_members_as_percent_of_their_mean_size": 0.0}, "PBEsol against r²SCAN+rVV10": {"on_each_member's_sign": {"agree": 1, "disagree": 0, "too_close_to_tell": 1}, "on_each_pair's_order": {"agree": 1, "disagree": 0}, "mean_difference": -0.015, "mean_absolute_difference_as_percent_of_the_mean_size": 7.0, "mean_absolute_difference_in_changes_between_members_as_percent_of_their_mean_size": 7.0}, "LDA against r²SCAN+rVV10": {"on_each_member's_sign": {"agree": 1, "disagree": 0, "too_close_to_tell": 1}, "on_each_pair's_order": {"agree": 1, "disagree": 0}, "mean_difference": -0.015, "mean_absolute_difference_as_percent_of_the_mean_size": 7.0, "mean_absolute_difference_in_changes_between_members_as_percent_of_their_mean_size": 7.0}}}, {"quantity": "the polar shift in the film's middle, as a percentage of the crystal's", "methods_and_checks": ["Single points, in VASP unless another code is named, on r²SCAN+rVV10 structures that the learned potential PET-MAD searched, at 0 K with static nuclei. One-shot HSE06 is HSE06's energy and levels on r²SCAN+rVV10's orbitals, without self-consistency. It hasn't been checked against measurements. A search with twice the effort, from another seed, found a lower form, by over 0.02 J/m², in 3 of 34 films with an ending or moved ions that keep their phase. The largest gain was 0.09 J/m², or 8% of their mean surface energy. The records give the forms so found, but a film with no such start may have missed as much. With hydrogen on the faces, the levels depend on which of several nearly tied arrangements is lowest. In 33 of our first 94 watered films with several forms, those within 0.1 eV of each other differed by over 0.5 eV in the vacuum's step, and by up to 1.9 eV, or 30% of an ionisation energy."], "members": [{"member": "polar orthorhombic (Pca2₁), (001)", "note": "It has left its phase, as it was cut, and its middle fits the monoclinic (P2₁/c) crystal."}, {"member": "polar orthorhombic (Pca2₁), (010)", "note": "The bare film that its change counts from is only metastable, 0.12 J/m² over one that has left the phase, in r²SCAN+rVV10.", "r²SCAN+rVV10": 102.0}, {"member": "polar orthorhombic (Pca2₁), (100)", "r²SCAN+rVV10": 98.0}]}]}